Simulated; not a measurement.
{"formula": "ScTaCo2Sb2", "space_group": "Pmn2_1", "property": "Bader charges", "method": {"name": "r²SCAN, with Bader's analysis of the density", "program": "our DFT code", "known_error": "In our tests on over 100 crystals, our DFT code's and VASP's mean charges of an element differed by 0.01 e in the median, and by about 0.3 e at most, in perchlorates, where our DFT code's match a calculation with all the electrons."}, "notes": ["Sites are numbered by element in the order of the structure's list, and are given only where an element's atoms differ by 0.05 e or more.", "A Bader charge is not an oxidation state: in a salt it's usually smaller, and in an alloy it also counts how the atoms share the space.", "Our own script averages the atoms' charges, and gives any maximum of the density on a bond between two like atoms of a non-metal or metalloid to those atoms.", "The values leave out spin–orbit coupling.", "The remaining notes are on the crystal's structure and ground state.", "r²SCAN puts the magnetic metals Cr, Fe and Co too low in energy beside many of their compounds, so one that has been made can seem unstable, most of all where that element is among its competing phases."], "caution": "The crystal's structure or ground state is in some doubt; see the notes after the results.", "values": {"mean_charges_e": {"Sc": 1.5, "Ta": 1.25, "Co": -0.89, "Sb": -0.49}, "charges_of_unlike_sites_e": {"Sb1": -0.58, "Sb2": -0.41}, "mean_basin_volumes_Å3": {"Sc": 11.0, "Ta": 15.5, "Co": 15.4, "Sb": 24.7}}, "structure": {"cell": {"a": 4.22, "b": 8.455, "c": 5.975}, "sites": [["Sc", "2a", 0, 0.1231, 0], ["Ta", "2a", 0, 0.6246, 0.0157], ["Co", "2a", 0, 0.3862, 0.2725], ["Co", "2a", 0, 0.8601, 0.2434], ["Sb", "2a", 0, 0.1241, 0.4999], ["Sb", "2a", 0, 0.6277, 0.5176]], "relaxed_in": "r²SCAN", "starting_structure": "a calculated one from the Open Quantum Materials Database"}, "ground_state": {"method": "r²SCAN", "program": "our DFT code", "energy_above_hull_meV_per_atom": 10, "magnetic_order": "none"}, "notes_on_the_results": {"notes": ["The remaining notes are on the crystal's structure and ground state.", "The crystal lies 10 meV per atom above another structure of this formula, one from our own calculations in space group I-42d.", "Without spin–orbit coupling, a narrow gap in r²SCAN of a compound of Sb, Te, Hg or Tl can be too wide as well as too narrow."]}, "run_times": {"this_property": ["Our DFT code, r²SCAN single point with Bader charges (12 atoms, 200 k-points): 89 s on 4 vCPUs (AMD EPYC)."]}}